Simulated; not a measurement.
{"formula": "Ba8Bi5Te", "space_group": "I-4", "property": "relaxed structure and formation energy", "method": {"name": "r²SCAN+rVV10", "program": "dft"}, "notes": ["A learned potential took the relaxation's first steps, and DFT finished it. No distortion of lower symmetry was looked for, except any that an order of spins or orbitals brings, so the crystal may be unstable against one.", "The hull is built from a list of measured and predicted phases of these elements, in the same method. Most of those were relaxed by a learned potential and then loosely by DFT, which in a few left the potential's cell as it was.", "Without spin–orbit coupling, which lowers free atoms of Tl, Pb, Bi and Po, the cohesive energy is too high.", "The states at the Fermi level are averaged over about 0.1 eV.", "A label such as Ba1 counts that element's sites, in the structure's order.", "The formation energy is relative to bcc Ba, rhombohedral Bi and trigonal Te.", "Our list of phases has no other structure of this formula, so none was compared."], "structure": {"cell": {"a": 10.57, "c": 10.569}, "sites": [["Ba", "8g", 0.0722, 0.1776, 0.3018], ["Ba", "8g", 0.0729, 0.3219, 0.9453], ["Bi", "2a", 0, 0, 0], ["Bi", "8g", 0.1264, 0.2497, 0.6234], ["Te", "2c", 0, 0.5, 0.25]], "relaxed_in": "r²SCAN+rVV10", "before_relaxation": {"source": "a calculated one from the Alexandria database", "space_group": "I-4", "cell": {"a": 10.709, "c": 10.721}, "sites": [["Ba", "8g", 0.0707, 0.1799, 0.3037], ["Ba", "8g", 0.0711, 0.3203, 0.9435], ["Bi", "2a", 0, 0, 0], ["Bi", "8g", 0.1264, 0.2495, 0.6237], ["Te", "2c", 0, 0.5, 0.25]]}}, "values": {"formation_energy_eV_per_atom": -1.329, "energy_above_hull_meV_per_atom": 11, "cohesive_energy_eV_per_atom": 3.69, "band_gap_eV": 0.0, "states_at_fermi_level_per_eV_per_atom": 0.67, "unenhanced_sommerfeld_coefficient_mJ_per_K2_per_mol_of_atoms": 1.57, "density_g_per_cm3": 6.39, "volume_Å3_per_atom": 42.17, "magnetic_order": "none", "formation_energy_with_spin_orbit_eV_per_atom": -1.337, "band_gap_with_spin_orbit_eV": 0.0, "states_at_fermi_level_with_spin_orbit_per_eV_per_atom": null, "dimensions_of_bonding": 3, "is_polar": false, "nearest_neighbours_Å": {"Ba–Bi": 3.53, "Ba–Te": 3.53}, "neighbours": {"Ba1": "5 Bi at 3.53 to 3.80 Å, 1 Te at 3.53 Å and 3 Ba (2 at 4.05 and 1 at 4.06 Å)", "Ba2": "5 Bi at 3.53 to 3.79 Å, 1 Te at 3.81 Å and 3 Ba (1 at 4.05, 1 at 4.06 and 1 at 4.07 Å)", "Bi1": "8 Ba (4 at 3.54 and 4 at 3.78 Å)", "Bi2": "8 Ba at 3.53 to 3.80 Å", "Te": "8 Ba (4 at 3.53 and 4 at 3.81 Å)"}, "lowest_mixture_of_other_formulas": [{"formula": "Ba4Bi3", "space_group": "Pbam", "share_of_atoms": 0.5, "formation_energy_eV_per_atom": -1.189, "structure_is_by_analogy": true}, {"formula": "Ba4Bi2Te", "space_group": "I-42d", "share_of_atoms": 0.5, "formation_energy_eV_per_atom": -1.491, "structure_is_from": "our own calculations"}], "energy_above_that_mixture_meV_per_atom": 11}, "notes_on_the_results": {"notes": ["The values with spin–orbit coupling rest on a further run, with no atom moved. All the others leave it out. The states vary steeply with energy near the Fermi level, so their average can be far from the density at that level itself.", "The Ba₄Bi₃ in the mixture lies 22 meV per atom below a measured form, which is in space group I-43d (COD 4344123).", "The relaxed crystal is itself among the listed phases, one from Alexandria.", "No moments survive from a start with parallel spins. The first, coarse run had moments, which died in the relaxation.", "Its Fermi level lies about 0.3 eV below a gap of about 1.1 eV, with 1 hole between them for every 14 atoms."], "on_the_method": {"known_error": "On compounds with a large volume per atom in our tests, it missed measured formation enthalpies by 0.06 eV per atom and volumes by 1.7% on average. Its competing phases and elements may have used any of our builds. Put on one zero, their energies agreed within 0.13 meV per atom in nine of ten, but about one magnetic run in fifty ended in another state."}}, "run_times": {"relaxation_and_ground_state": ["The learned potential PET-MAD, first guess at the structure, which DFT may not use (14 atoms): 11 s on 4 vCPUs (AMD EPYC).", "r²SCAN+rVV10 single point, 2 runs (14 atoms): 18 s (4×4×4 k-mesh, light settings) and 23 s (3×3×3 k-mesh, spin-polarised) on 4 vCPUs (AMD EPYC).", "r²SCAN+rVV10 single point (14 atoms, 4×4×4 k-mesh, spin-polarised, light settings): 12 s on 16 vCPUs (AMD EPYC).", "r²SCAN+rVV10 relaxation, 3 runs (14 atoms): from 27 s (192 k-points, 3 steps) to 35 s (4×4×4 k-mesh, spin-polarised, 5 steps) on 16 vCPUs (AMD EPYC), summing to 93 s.", "r²SCAN+rVV10 single point with band energies (14 atoms, 72 k-points, bands at 81 k-points): 34 s on 16 vCPUs (AMD EPYC).", "r²SCAN+rVV10 single point with density of states (14 atoms, 32 k-points, 256-point k-mesh for the density of states): 18 s on 16 vCPUs (AMD EPYC).", "r²SCAN+rVV10+SOC single point with density of states (14 atoms, 32 k-points, 256-point k-mesh for the density of states): 50 s on 16 vCPUs (AMD EPYC).", "Together these used 59 vCPU-minutes."]}}